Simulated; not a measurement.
{"formula": "BaAg2SiSe2S2", "space_group": "C2", "property": "refractive index and optical absorption", "method": {"name": "r²SCAN+rVV10 by independent particles, moved to HSE06's gap, without excitons, local fields, phonons or spin–orbit coupling", "program": "dft", "known_error": "In our tests on 54 crystals with direct gaps over 1.2 eV, it missed the refractive index measured below the gap by 3% on average, while Abbe numbers were about a quarter too high, and absorption near the edge was often only half the measured."}, "notes": ["The onsets share the error of HSE06's gap. In our tests on 80 compounds of Cu or Ag, HSE06 missed the measured gap by 0.35 eV on average, and was usually too narrow.", "Coordinates of k are in the reciprocal axes of the conventional cell.", "The remaining notes are on the crystal's structure and ground state.", "r²SCAN+rVV10 puts Cu's and Ag's filled d levels too high, so such a compound's gap is typically 0.6 to 1.1 eV too narrow, and can close."], "caution": "Some of these results are doubtful; see the notes after them.", "values": {"refractive_index_at_long_wavelengths": 2.47, "electronic_permittivity": 6.11, "refractive_index_at_589_nm": 2.64, "refractive_index_at_589_nm_by_polarisation": {"perpendicular to the bc plane": 2.52, "along b": 2.68, "along c": 2.71}, "birefringence_at_long_wavelengths": 0.147, "birefringence_at_589_nm": 0.182, "abbe_number": null, "onset_of_direct_absorption_at_1_per_μm_eV": 2.88, "onset_above_band_gap_eV": 1.34, "onset_of_direct_absorption_at_10_per_μm_eV": 3.39, "direct_absorption_at_589_nm_per_μm": 0.12, "efficiency_of_an_ideal_solar_cell_0.5_μm_thick_by_direct_absorption_percent": 5.9}, "structure": {"cell": {"a": 10.512, "b": 7.022, "c": 6.848, "beta": 129.98}, "sites": [["Ag", "4c", 0.1968, 0, 0.2116], ["Ba", "2a", 0, 0.4939, 0], ["Si", "2b", 0, 0.017, 0.5], ["Se", "4c", 0.1518, 0.817, 0.8416], ["S", "4c", 0.1547, 0.1906, 0.4742]], "relaxed_in": "r²SCAN+rVV10", "starting_structure": "a calculated one from the Open Quantum Materials Database"}, "ground_state": {"method": "r²SCAN+rVV10", "program": "dft", "energy_above_hull_meV_per_atom": 12, "magnetic_order": "none"}, "notes_on_the_results": {"notes": ["Every transition is moved up by 0.55 eV, which makes the least direct gap 1.83 eV, as in HSE06. The band gap in HSE06 is 1.54 eV, and without phonons nothing is absorbed between the two.", "The transition across r²SCAN+rVV10's least direct gap, at the zone-boundary point k = (1, 0, 0), is weak: its Kane energy 2|p|²/m is 0.08 eV, as a mean over polarisations. The first transition at that point whose mean Kane energy is 1 eV or more lies 1.43 eV higher.", "Direct absorption that is under 1 per μm, but can still matter in a thick piece, begins at the least direct gap of 1.83 eV.", "Some polarisation reaches 1 per μm at 2.75 eV, and at 3.00 eV all of them do, a spread of 0.25 eV. The first polarisation lies at 14° from c and the last along b, 90° apart.", "Up to 9 eV, the mean ε₂, smoothed by 0.1 eV, has peaks of 8.6 at 5.1 eV and 8.5 at 6.2 eV.", "Light of 589 nm lies above the direct gap, so the index there is the real part of a complex one, which we haven't tested and which can change fast with the wavelength. The mean index rises by 0.1478 from 656 to 486 nm, for an Abbe number of 11.1, which doesn't count, since the crystal absorbs at or near those wavelengths.", "Sunlight (AM1.5G) offers 27.6 mA/cm² above the band gap of 1.54 eV, of which a film 500 nm thick on a mirror, with no reflection at its front, absorbs 5.3 by direct transitions. With only the radiative loss of a perfect absorber with that gap, a film's efficiency would be 5.9%."]}, "run_times": {"this_property": ["HSE06 single point with band energies (8 atoms, 100 k-points, bands at 1 k-point): 20 s on 16 vCPUs (AMD EPYC).", "r²SCAN+rVV10 single point with independent-particle optics (8 atoms, 180 k-points, 90 bands, k·p interpolation between the k-points): 86 s on 4 vCPUs (AMD EPYC).", "r²SCAN+rVV10 single point with independent-particle optics (8 atoms, 180 k-points, 1 k-point for the optics, 18 empty bands): 48 s on 4 vCPUs (AMD EPYC).", "Together these used 14 vCPU-minutes."]}}